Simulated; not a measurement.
{"formula": "Eu2Ni4GeSi3", "space_group": "P4mm", "property": "Mössbauer parameters", "of": {"nucleus": "151Eu"}, "method": {"name": "r²SCAN", "program": "dft", "known_error": "In our tests its isomer shifts missed 26 measured ones by 1.3 mm/s on average, of a range of 14."}, "notes": ["The parameters are for atoms at rest. Velocities are for the γ ray of 21.54 keV. The coupling is eQVzz, for the ground level's tabulated quadrupole moment Q of +903 mb (Stone, IAEA, INDC(NDS)-0833, 2021). A site's number counts its element's sites in the structure's order.", "The isomer shift is against EuF₃, from the density at the nucleus by a straight line that is fitted to the measured shifts of 26 sites. It spreads the shifts of Eu(II) about half as widely again as they are measured. For Eu(III) it has held only in oxides and a fluoride. Beside Cl and Br, r²SCAN left that ion partly divalent, and its shift 4 mm/s too low. We haven't compared this nucleus's calculated couplings with measured ones.", "Spin–orbit coupling is left out, which can move the gradients at and beside Eu. In our tests it moved some heavy elements' by next to nothing, and Bi's in Bi₂Se₃ by over half.", "The gradients are those of the magnetic state, whose order, uneven filling of the orbitals or slight distortion can give a site a gradient or an asymmetry that the structure's symmetry forbids.", "In a metal, Eu that is really trivalent or of intermediate valence can come out too nearly divalent, with a shift that is several mm/s too low.", "The remaining notes are on the crystal's structure and ground state.", "r²SCAN puts Eu's filled 4f levels too high, which narrows the gap of a compound of divalent Eu or closes it, and its volume can be 5% too small. It also binds trivalent Eu too weakly, by about 0.6 eV for each Eu atom beyond its usual error, in our test against measurement.", "r²SCAN can choose the wrong magnetic order in a metal."], "values": {"sites": {"Eu1": {"isomer_shift_mm_per_s": -5.8, "quadrupole_coupling_mm_per_s": -3.69, "Vzz_1e21_V_per_m2": -2.93, "asymmetry": 0.1, "Vzz_axis": "along c"}, "Eu2": {"isomer_shift_mm_per_s": -6.5, "quadrupole_coupling_mm_per_s": -3.15, "Vzz_1e21_V_per_m2": -2.51, "asymmetry": 0.03, "Vzz_axis": "along c"}}, "mean_isomer_shift_mm_per_s": -6.1}, "structure": {"cell": {"a": 4.025, "c": 9.793}, "sites": [["Eu", "1a", 0, 0, 0], ["Eu", "1b", 0.5, 0.5, 0.4967], ["Ni", "2c", 0.5, 0, 0.2471], ["Ni", "2c", 0.5, 0, 0.7548], ["Ge", "1a", 0, 0, 0.6282], ["Si", "1a", 0, 0, 0.3595], ["Si", "1b", 0.5, 0.5, 0.1315], ["Si", "1b", 0.5, 0.5, 0.8689]], "relaxed_in": "r²SCAN", "starting_structure": "a guess, made by putting other elements into another crystal's structure, and relaxing or resizing it with learned potentials"}, "ground_state": {"method": "r²SCAN", "program": "dft", "energy_above_hull_meV_per_atom": 16, "magnetic_order": "antiferromagnetic"}, "notes_on_the_results": {"notes": ["No hyperfine field is given, since in our tests at Eu and Gd its contact part was 3 to 8 times the whole measured field."]}, "run_times": {"this_property": ["r²SCAN single point with electric field gradients, 2 runs (20 atoms, spin-polarised): 5.9 min (280 k-points) and 8.7 min (630 k-points) on 16 vCPUs (Intel Xeon)."]}}